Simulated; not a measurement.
{"series": "The residual resistivity of Al3Ti (D022) with defects, about 3 for each 100 of all the crystal's sites", "what_changes": "the defect", "about": "These values are gathered from the members' own records, and the series may have further members that aren't given here. A pair of members is compared in the methods that have both. The methods disagree on it if two put it in opposite orders, each by more than any stated margin, and it's otherwise too close to tell if one is within that margin. Signs are counted likewise. A percentage is null where the mean size is within the margin. Agreement between methods doesn't show that they're right.", "quantities": [{"quantity": "the residual resistivity, in µΩ·cm", "methods_and_checks": [{"for": ["Al on sites of Ti", "Ti on sites of Al", "vacancies on sites of Al", "vacancies on sites of Ti"], "about": "The Kubo–Greenwood formula on plane-wave DFT in VASP, with our own extrapolation from an added scattering rate η to none, in three random supercells of about 200 sites, with their atoms at rest after relaxations by a learned potential and then PBEsol. The cells' scatter leaves a value unsure by several per cent or more, in all the methods alike, so close members' order is unsure. We didn't calculate whether a crystal would hold so much disorder. We compared about 680 of our results with about 3 defects for each 100 sites, in PBEsol, with the dilute limit by another method and program, which they needn't match exactly. In hosts with ample carriers, about 530 defects with no spin gave a median of 0.99 times that limit, with four fifths between 0.78 and 1.22 times, and all between 0.3 and 2.5. Another 70 weak scatterers, whose limit is under 5 µΩ·cm, gave 0.8 to 2.3 times, and 34 that were run with spin 0.2 to 1.9. In semimetals and other hosts with few carriers, 46 gave 0.1 to 3.3 times. That leaves out the cases that we call unresolved and ten whose guests lay in another place, and no larger amount was compared. The functionals share these errors, so their spread is no bound on them. This method narrowly passed its lab check on crystals. r²SCAN (or PBEsol, for three with moments) was off by a factor of 1.32 on average, where our limit for passing is 1.35, against the measured residual resistivities of 21 crystals with 2 to 26% of vacancies or solutes. It gave 0.6 to 1.3 times the measured value, but 3.5 times for one nitride whose perfect crystal is unstable. It put in the right order all ten pairs that differ only in amount, and whose measured values differ by over 20%. None had interstitials or exchanged atoms, and none was of NiAl, TiN, Ru, Mo, Rh or Ir."}, {"for": ["O between the sites"], "about": "The Kubo–Greenwood formula on plane-wave DFT in VASP, with our own extrapolation from an added scattering rate η to none, in three random supercells of about 200 sites, with their atoms at rest after relaxations by a learned potential and then PBEsol. That potential alone chose the place between the sites. The cells' scatter leaves a value unsure by several per cent or more, in all the methods alike, so close members' order is unsure. We didn't calculate whether a crystal would hold so much disorder. We compared about 680 of our results with about 3 defects for each 100 sites, in PBEsol, with the dilute limit by another method and program, which they needn't match exactly. In hosts with ample carriers, about 530 defects with no spin gave a median of 0.99 times that limit, with four fifths between 0.78 and 1.22 times, and all between 0.3 and 2.5. Another 70 weak scatterers, whose limit is under 5 µΩ·cm, gave 0.8 to 2.3 times, and 34 that were run with spin 0.2 to 1.9. In semimetals and other hosts with few carriers, 46 gave 0.1 to 3.3 times. That leaves out the cases that we call unresolved and ten whose guests lay in another place, and no larger amount was compared. The functionals share these errors, so their spread is no bound on them. This method narrowly passed its lab check on crystals. r²SCAN (or PBEsol, for three with moments) was off by a factor of 1.32 on average, where our limit for passing is 1.35, against the measured residual resistivities of 21 crystals with 2 to 26% of vacancies or solutes. It gave 0.6 to 1.3 times the measured value, but 3.5 times for one nitride whose perfect crystal is unstable. It put in the right order all ten pairs that differ only in amount, and whose measured values differ by over 20%. None had interstitials or exchanged atoms, and none was of NiAl, TiN, Ru, Mo, Rh or Ir."}], "members": [{"member": "Al on sites of Ti", "r²SCAN": 78.6, "PBEsol": 80.8, "LDA": 82.8}, {"member": "O between the sites", "r²SCAN": 57.4, "PBEsol": 58.4, "LDA": 58.5}, {"member": "Ti on sites of Al", "note": "Its moments began parallel, and its electrons' spins never flip. Unaligned moments or spin–orbit coupling could raise the value. r²SCAN tends to overestimate metals' moments.", "PBEsol": 76.9, "r²SCAN": 70.8, "LDA": 79.0}, {"member": "vacancies on sites of Al", "r²SCAN": 68.6, "PBEsol": 67.1, "LDA": 67.9}, {"member": "vacancies on sites of Ti", "r²SCAN": 106.0, "PBEsol": 109.0, "LDA": 110.0}], "agreement": {"margin": 2.0, "all methods": {"on_each_member's_sign": {"agree": 5, "disagree": 0}, "on_each_pair's_order": {"agree": 10, "disagree": 0}}, "PBEsol against r²SCAN": {"on_each_member's_sign": {"agree": 5, "disagree": 0}, "on_each_pair's_order": {"agree": 10, "disagree": 0}, "mean_difference": 2.16, "mean_absolute_difference_as_percent_of_the_mean_size": 3.6, "mean_absolute_difference_in_changes_between_members_as_percent_of_their_mean_size": 16.0}, "LDA against r²SCAN": {"on_each_member's_sign": {"agree": 5, "disagree": 0}, "on_each_pair's_order": {"agree": 10, "disagree": 0}, "mean_difference": 3.36, "mean_absolute_difference_as_percent_of_the_mean_size": 4.8, "mean_absolute_difference_in_changes_between_members_as_percent_of_their_mean_size": 19.5}}}]}